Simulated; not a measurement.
{"formula": "K3LiHf2Te6", "space_group": "C2/m", "property": "Bader charges", "method": {"name": "r²SCAN+rVV10, with Bader's analysis of the density", "program": "our DFT code", "known_error": "In our tests on over 100 crystals, our DFT code's and VASP's mean charges of an element differed by 0.01 e in the median, and by about 0.3 e at most, in perchlorates, where our DFT code's match a calculation with all the electrons."}, "notes": ["A Bader charge is not an oxidation state: in a salt it's usually smaller, and in an alloy it also counts how the atoms share the space.", "Our own script averages the atoms' charges, and gives any maximum of the density on a bond between two like atoms of a non-metal or metalloid to those atoms.", "The values leave out spin–orbit coupling.", "The remaining notes are on the crystal's structure and ground state.", "The gap in r²SCAN+rVV10 is typically 20 to 30% too narrow, by our tests.", "With spin–orbit coupling a gap in r²SCAN+rVV10 is usually too narrow, so it needn't be nearer the real one than the gap without."], "values": {"mean_charges_e": {"K": 0.78, "Li": 0.9, "Hf": 1.91, "Te": -1.18}, "mean_basin_volumes_Å3": {"K": 22.0, "Li": 4.3, "Hf": 15.2, "Te": 47.0}}, "structure": {"cell": {"a": 7.417, "b": 12.868, "c": 8.391, "beta": 107.08}, "sites": [["K", "2a", 0, 0, 0], ["K", "4g", 0, 0.3406, 0], ["Li", "2d", 0, 0.5, 0.5], ["Hf", "4h", 0, 0.168, 0.5], ["Te", "4i", 0.2187, 0, 0.6972], ["Te", "8j", 0.2418, 0.3256, 0.7018]], "relaxed_in": "r²SCAN+rVV10", "starting_structure": "a calculated one from the Alexandria database"}, "ground_state": {"method": "r²SCAN+rVV10", "program": "our DFT code", "energy_above_hull_meV_per_atom": 0, "magnetic_order": "none"}, "run_times": {"this_property": ["Our DFT code, r²SCAN+rVV10 single point with Bader charges (12 atoms, 100 k-points): 18 s on 16 vCPUs (Intel Xeon)."]}}